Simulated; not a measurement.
{"formula": "Pd4SnSb3", "space_group": "Imm2", "property": "Mössbauer parameters", "of": {"nucleus": "119Sn"}, "method": {"name": "r²SCAN", "program": "dft", "known_error": "In our tests its isomer shifts missed 27 measured ones by 0.12 mm/s on average, and its splittings were typically a quarter off, and too large for tin(II)."}, "notes": ["The parameters are for atoms at rest. Velocities are for the γ ray of 23.87 keV. The splitting has the sign of eQVzz, for the excited level's tabulated quadrupole moment Q of −132 mb (Stone, IAEA, INDC(NDS)-0833, 2021).", "The isomer shift is against CaSnO₃ or SnO₂, from the density at the nucleus by a straight line that is fitted to the measured shifts of 27 sites. How well it ranks similar crystals hasn't been tested.", "Spin–orbit coupling is left out, which can move the gradients at and beside Sn and Sb. In our tests it moved some heavy elements' by next to nothing, and Bi's in Bi₂Se₃ by over half."], "values": {"sites": {"Sn": {"isomer_shift_mm_per_s": 2.04, "quadrupole_splitting_mm_per_s": -0.56, "Vzz_1e21_V_per_m2": 6.79, "asymmetry": 0.04, "Vzz_axis": "along b"}}}, "structure": {"cell": {"a": 4.094, "b": 11.307, "c": 7.063}, "sites": [["Pd", "4d", 0, 0.1246, 0], ["Pd", "4d", 0, 0.375, 0.0054], ["Sn", "2a", 0, 0, 0.3372], ["Sb", "2b", 0, 0.5, 0.3359], ["Sb", "4d", 0, 0.2548, 0.669]], "relaxed_in": "r²SCAN", "starting_structure": "a calculated one, made by putting other elements into a structure from the Materials Project or the Crystallography Open Database and relaxing it with the learned potential PET-OMat"}, "ground_state": {"method": "r²SCAN", "program": "dft", "energy_above_hull_meV_per_atom": 0, "magnetic_order": "none"}, "notes_on_the_results": {"notes": ["By Löwdin's projections, Sn's valence shell holds 1.53 s and 2.52 p electrons, of which the p orbital along the axis of Vzz holds 0.81 electrons, and the two across it 0.86 each on average. These counts move charge from anions to cations, so they compare only between sites with like neighbours, and to about 0.03 electron. In our tests an imbalance of under 0.2 electron followed the gradient poorly. In a few test crystals an s electron was worth about +3.6 mm/s of shift, and a p electron −0.4."]}, "run_times": {"this_property": ["r²SCAN single point with electric field gradients, 2 runs (8 atoms): 18 s (1,296 k-points) and 24 s (2,400 k-points) on 16 vCPUs (AMD EPYC).", "r²SCAN single point (8 atoms, 540 k-points): 44 s on 4 vCPUs (AMD EPYC).", "Together these used 14 vCPU-minutes."]}}